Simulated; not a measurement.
{"formula": "PuMo6Se8", "space_group": "R-3", "property": "relaxed structure and formation energy", "method": {"name": "r²SCAN", "program": "dft", "known_error": "On compounds of Pa to Cm in our tests, with or without rVV10, it missed over 50 measured formation enthalpies by 0.07 to 0.08 eV per atom and 147 volumes by 2.2% on average."}, "notes": ["A learned potential took the relaxation's first steps, and DFT finished it. No distortion of lower symmetry was looked for, except any that an order of spins or orbitals brings, so the crystal may be unstable against one.", "The values with spin–orbit coupling rest on a further run, with no atom moved and the spins started along c. All the others leave it out. With Pa to Cm we haven't tested the coupling's effect on the formation energy against measurement, and it can differ much between functionals and between programs.", "The hull is built from a list of measured and predicted phases of these elements, in the same method. Most of those were relaxed by a learned potential and then loosely by DFT, which in a few left the potential's cell as it was.", "In our tests the cohesive energies of 22 transition metals missed by 0.4 eV per atom on average, and a compound carries its elements' errors in proportion.", "In our tests the cohesive energies of Th to Cm missed by up to 1 eV per atom.", "The density takes Pu's mass number as 244.", "The states at the Fermi level are averaged over about 0.1 eV.", "A label such as Se1 counts that element's sites, in the structure's order.", "Our list of phases has no other structure of this formula, so none was compared.", "A partly filled 5f shell has several states in r²SCAN, and a calculation can end in one that is up to 0.1 eV per atom above the lowest, with another gap and another ranking of the magnetic orders. In our tests, r²SCAN's volumes for metals with moments on plutonium ran from 6% too small to 10% too large.", "The moments on plutonium are the spins alone, without the orbital moment, which opposes the spin and is usually as large or larger. The real moments on plutonium, and their order, may be quite different, and in many such metals they vanish. With five 5f electrons plutonium's real moment is about 1 μB at most, and with six it is zero, so a larger spin here doesn't mean a larger real moment.", "Plutonium has no stable isotope, so this crystal is radioactive.", "DFT can miss strong correlation in the 5f bands of plutonium, so the real states at the Fermi level may be quite different.", "r²SCAN can give a metal moments that are too large, or that the real one lacks, and can choose the wrong order."], "caution": "Some of these results are doubtful; see the notes after them.", "values": {"formation_energy_eV_per_atom": -0.827, "energy_above_hull_meV_per_atom": 0, "cohesive_energy_eV_per_atom": 4.64, "band_gap_eV": 0.0, "states_at_fermi_level_per_eV_per_atom": 0.49, "unenhanced_sommerfeld_coefficient_mJ_per_K2_per_mol_of_atoms": 1.16, "density_g_per_cm3": 7.71, "volume_Å3_per_atom": 20.83, "magnetic_order": "antiferromagnetic", "kind_of_order_is_decided_in_this_method": false, "net_moment_μB_per_formula_unit": 0.0, "formation_energy_with_spin_orbit_eV_per_atom": -0.814, "band_gap_with_spin_orbit_eV": 0.0, "states_at_fermi_level_with_spin_orbit_per_eV_per_atom": 0.53, "dimensions_of_bonding": 3, "is_polar": false, "nearest_neighbours_Å": {"Mo–Se": 2.52, "Pu–Se": 2.88}, "neighbours": {"Pu": "8 Se (2 at 2.88 and 6 at 3.13 Å) [PuSe₈ cube]", "Mo": "5 Se at 2.52 to 2.77 Å and 4 Mo (2 at 2.66 and 2 at 2.70 Å)", "Se1": "3 Mo at 2.52 Å and 1 Pu at 2.88 Å", "Se2": "4 Mo at 2.58 to 2.77 Å and 1 Pu at 3.13 Å"}, "lowest_mixture_of_other_formulas": [{"formula": "MoSe2", "space_group": "R3m", "share_of_atoms": 0.65, "formation_energy_eV_per_atom": -0.749, "structure_is_from": "the Materials Project"}, {"formula": "Mo", "share_of_atoms": 0.183}, {"formula": "Pu2Se3", "space_group": "Pnma", "share_of_atoms": 0.167, "formation_energy_eV_per_atom": -1.955, "structure_is_from": "the Materials Project"}], "energy_above_that_mixture_meV_per_atom": -14}, "structure": {"cell": {"a": 9.506, "c": 11.979}, "sites": [["Pu", "3a", 0, 0, 0], ["Mo", "18f", 0.0164, 0.169, 0.4075], ["Se", "6c", 0, 0, 0.2408], ["Se", "18f", 0.0042, 0.6284, 0.7496]], "relaxed_in": "r²SCAN", "before_relaxation": {"source": "a calculated one from the Materials Project", "space_group": "R-3", "cell": {"a": 9.603, "c": 12.024}, "sites": [["Pu", "3a", 0, 0, 0], ["Mo", "18f", 0.0164, 0.1701, 0.4062], ["Se", "6c", 0, 0, 0.2396], ["Se", "18f", 0.0022, 0.6274, 0.7495]]}}, "notes_on_the_results": {"notes": ["Through its 8 Se, Pu shares edges with 6 Mo, and corners with 18 Mo. Through its 5 Se, Mo shares edges with 1 Pu and 5 Mo, and corners with 3 Pu and 4 Mo (Mo–Se–Mo 122 to 133°).", "The formation energy is relative to distorted δ-Pu (not its usual form, antiferromagnetic in r²SCAN, unlike the real metal), bcc Mo and trigonal Se.", "The relaxed crystal is itself among the listed phases, one from the Materials Project, and the Materials Project or the COD lists a sample in its space group.", "The magnetic order is undecided, since the lowest states are too close to rank with confidence.", "In its magnetic order, a distortion strains the crystal by up to 0.3% and shifts atoms by up to 0.02 Å, which is averaged out in the structure that is given."]}, "run_times": {"relaxation_and_ground_state": ["r²SCAN single point, 2 runs (15 atoms, spin-polarised): 52 s (32 k-points) and 60 s (54 k-points, light settings) on 4 vCPUs (AMD EPYC).", "r²SCAN single point, 9 runs (spin-polarised): from 22 s (15 atoms, 128 k-points, light settings) to 16 min (30 atoms, 144 k-points) on 16 vCPUs (AMD EPYC), summing to 40 min.", "r²SCAN single point (30 atoms, 144 k-points, spin-polarised): 19 min on 32 vCPUs (Intel Xeon).", "r²SCAN relaxation, 5 runs (spin-polarised): from 2.8 min (15 atoms, 128 k-points, 6 steps) to 32 min (30 atoms, 64 k-points, 9 steps) on 16 vCPUs (AMD EPYC), summing to 89 min.", "r²SCAN single point with band energies (30 atoms, 144 k-points, bands at 214 k-points, spin-polarised): 20 min on 32 vCPUs (Intel Xeon).", "r²SCAN single point with density of states (30 atoms, 36 k-points, 288-point k-mesh for the density of states, spin-polarised): 13 min on 16 vCPUs (AMD EPYC).", "r²SCAN+SOC single point with density of states (30 atoms, 36 k-points, 288-point k-mesh for the density of states): 2.2 h on 16 vCPUs (AMD EPYC).", "Together these used 94 vCPU-hours."]}}